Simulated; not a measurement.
{"formula": "BaAl2Se4", "space_group": "P4/nbm", "property": "band gap", "method": {"name": "HSE06, without phonons or spin–orbit coupling, but for the values that name the coupling", "program": "dft", "known_error": "In our tests on 150 semiconductors to which it gave 1 to 4 eV, HSE06 missed the measured gap by 0.3 eV on average, and was up to about 1 eV too narrow in ionic ones."}, "notes": ["The change that spin–orbit coupling makes to the gap is from HSE06 made self-consistent with it.", "In our tests on 16 gaps under 4 eV, HSE06 with the coupling was 0.2 eV narrower than measured on average, and it can be 1 eV narrower in an ionic crystal."], "structure": {"origin_choice": 2, "cell": {"a": 8.033, "c": 6.176}, "sites": [["Ba", "2a", 0.25, 0.25, 0], ["Al", "2c", 0.75, 0.25, 0], ["Al", "2d", 0.75, 0.25, 0.5], ["Se", "8m", 0.0884, 0.9116, 0.2503]], "relaxed_in": "r²SCAN+rVV10", "starting_structure": "a calculated one from the Open Quantum Materials Database"}, "values": {"band_gap_eV": 3.89, "gap_type": "indirect", "valence_top_at": "Γ", "conduction_bottom_at": "Z", "least_direct_gap_eV": 4.07, "least_direct_gap_at": "Γ", "band_gap_with_spin_orbit_eV": 3.74, "least_direct_gap_with_spin_orbit_eV": 3.92}, "ground_state": {"method": "r²SCAN+rVV10", "program": "dft", "energy_above_hull_meV_per_atom": 0, "band_gap_eV": 3.48, "magnetic_order": "none"}, "run_times": {"this_property": ["HSE06 single point with band energies, 2 runs (14 atoms): 15 s (8 k-points, bands at 3 k-points) and 42 s (3×3×3 k-mesh, bands at 6 k-points) on 16 vCPUs (AMD EPYC).", "r²SCAN+SOC single point with band energies (14 atoms, 16 k-points, with a search for the band edges over many further k-points): 14 s on 16 vCPUs (AMD EPYC).", "HSE06+SOC single point (14 atoms, 8 k-points): 48 s on 16 vCPUs (AMD EPYC).", "r²SCAN single point, 2 runs (14 atoms): 8 s (24 k-points) and 14 s (96 k-points) on 4 vCPUs (AMD EPYC).", "r²SCAN single point with band energies (14 atoms, 24 k-points, bands at 58 k-points): 12 s on 16 vCPUs (AMD EPYC).", "r²SCAN single point with band energies, 3 runs (14 atoms, 24 k-points): from 17 s to 20 s (both of those: bands at 18 k-points) on 4 vCPUs (AMD EPYC), summing to 56 s.", "Together these used 40 vCPU-minutes."]}}